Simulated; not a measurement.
{"formula": "La2RhGa5", "space_group": "Cmcm", "property": "Bader charges", "method": {"name": "r²SCAN, with Bader's analysis of the density", "program": "our DFT code", "known_error": "In our tests on over 100 crystals, our DFT code's and VASP's mean charges of an element differed by 0.01 e in the median, and by about 0.3 e at most, in perchlorates, where our DFT code's match a calculation with all the electrons."}, "notes": ["Sites are numbered by element in the order of the structure's list, and are given only where an element's atoms differ by 0.05 e or more.", "A Bader charge is not an oxidation state: in a salt it's usually smaller, and in an alloy it also counts how the atoms share the space.", "Our own script averages the atoms' charges, and gives any maximum of the density on a bond between two like atoms of a non-metal or metalloid to those atoms.", "Electrons between the atoms, as in an electride, count as an atom's unless the density has a maximum there."], "values": {"mean_charges_e": {"La": 1.48, "Rh": -1.22, "Ga": -0.35}, "charges_of_unlike_sites_e": {"La1": 1.53, "La2": 1.43, "Ga1": -0.17, "Ga2": -0.43, "Ga3": -0.35}, "mean_basin_volumes_Å3": {"La": 22.2, "Rh": 25.5, "Ga": 19.5}}, "structure": {"cell": {"a": 4.337, "b": 17.004, "c": 9.085}, "sites": [["La", "4a", 0, 0, 0], ["La", "4c", 0, 0.198, 0.25], ["Rh", "4c", 0, 0.5602, 0.25], ["Ga", "4c", 0, 0.4155, 0.25], ["Ga", "8f", 0, 0.1863, 0.6097], ["Ga", "8f", 0, 0.3559, 0.5219]], "relaxed_in": "r²SCAN", "starting_structure": "a calculated one from the Alexandria database"}, "ground_state": {"method": "r²SCAN", "program": "our DFT code", "energy_above_hull_meV_per_atom": 120, "magnetic_order": "none"}, "run_times": {"this_property": ["Our DFT code, r²SCAN single point with Bader charges (16 atoms, 270 k-points): 28 s on 16 vCPUs (Intel Xeon)."]}}